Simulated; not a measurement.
{"formula": "BaBeSiO4", "space_group": "Cm", "property": "large polarons", "method": {"name": "r²SCAN, by Fröhlich's model and Feynman's solution of it, from the band masses, the Born charges and the vibrations at Γ", "program": "dft", "known_error": "In our tests on six simple semiconductors and halides, the electrons' coupling lay within 20% of the value that follows from measurements in five (listed by Devreese, arXiv:cond-mat/0004497) and was half of it in CuCl (whose measured phonon we took from memory), and holes, edges of d or f bands and compounds of Pb, Bi or Po weren't tested."}, "notes": ["Masses are in electron masses, at the polar phonons' energy from each band edge, and α is the Fröhlich coupling. The model leaves out short-range forces, which can trap a carrier whatever its α.", "Here k is in the reciprocal vectors of the cell that is given.", "The remaining notes are on the crystal's structure and ground state.", "A real form can lie above another if it is made at high pressure or temperature. DFT can also misrank two forms, as r²SCAN puts rutile above anatase, and hcp Co above bcc.", "The gap in r²SCAN is typically 20 to 30% too narrow, by our tests."], "caution": "Some of these results are doubtful; see the notes after them.", "values": {"electron_frohlich_coupling": 3.03, "electron_polaron_binding_meV": 168, "electron_polaron_mass_m_e": 0.97, "hole_frohlich_coupling": 6.43, "hole_polaron_binding_meV": null, "hole_polaron_mass_m_e": null, "mean_longitudinal_polar_phonon_meV": 53}, "structure": {"cell": {"a": 8.804, "b": 5.241, "c": 5.024, "beta": 124.39}, "sites": [["Ba", "2a", 0, 0, 0], ["Be", "2a", 0.2711, 0, 0.7694], ["Si", "2a", 0.5198, 0, 0.5183], ["O", "2a", 0.3432, 0, 0.1457], ["O", "2a", 0.452, 0, 0.7595], ["O", "4b", 0.1458, 0.2491, 0.5878]], "relaxed_in": "r²SCAN", "starting_structure": "a calculated one from the Materials Project"}, "ground_state": {"method": "r²SCAN", "program": "dft", "energy_above_hull_meV_per_atom": 8, "magnetic_order": "none"}, "notes_on_the_results": {"notes": ["ε∞ is 2.82 and ε₀ is 9.10, and 1/ε∞ − 1/ε₀, as a mean over directions, is 0.244. The longitudinal polar modes that screen most lie between 22 and 131 meV. One mean stands for them only roughly.", "Electrons, at Γ: the conductivity mass is 0.51, and α uses ⟨√m⟩² = 0.51. Summed over the polar modes, α is 3.03, and with a mean phonon of 53 meV the length √(ħ/2mω) is 11.8 Å. The polaron is bound by 168 meV, and its mass is 0.97.", "Holes, at the zone-boundary point k = (0, 0, 0.5): the conductivity mass is 1.8, and α uses ⟨√m⟩² = 2.4. Summed over the polar modes, α is 6.43, and with a mean phonon of 54 meV the length √(ħ/2mω) is 5.5 Å. The polaron is bound by 391 meV, and its mass is 83. With the band's anisotropy, the coupling is taken to add to the polaron's mass as α = 8.52 would in a round band. By direction and band, the masses run from about 0.94 to 17 or more, so one mass stands for them only roughly. The polaron's binding and mass count as no value, since so strongly coupled a carrier may well trap itself and hop, which a large polaron's model doesn't describe.", "The remaining notes are on the crystal's structure and ground state.", "The crystal lies 8 meV per atom above another structure of this formula, one from our own calculations in space group P6_3."]}, "run_times": {"this_property": ["r²SCAN DFPT Γ-point phonons, permittivity and Born charges with their ground state (7 atoms, 105 k-points, further k-points of its own for the field's response): 11 s on 16 vCPUs (AMD EPYC).", "r²SCAN single point with band energies, 2 runs (7 atoms, 105 k-points, bands at 105 k-points): 11 to 12 s each on 4 vCPUs (AMD EPYC).", "Together these used 4.5 vCPU-minutes."]}}